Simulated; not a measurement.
{"material": "amorphous SiO₂/largely crystalline HfO₂ with an oxide layer of 50% Mg and 50% Sr", "family": "dipole layers between amorphous silica and largely crystalline hafnia", "design": {"dopant": "Mg", "codopant": "Sr", "share": 50}, "added_cations_1e14_per_cm2": {"Mg": 3.63, "Sr": 3.63}, "method": "Learned potentials made this structure. NEP89 quenched the two films, and PET-MAD relaxed them, and then, with every mass set to 25 u, melted the middle of the stack at 5000 K, held it at 3200 K for 4.5 ps, cooled it to 1400 K in 9 ps and then to 100 K, and relaxed it. r²SCAN at 500 eV (PAW, Γ point, dipole correction) then relaxed it for up to 12 steps, towards 0.12 eV/Å. Atoms tagged 0 stayed where the potentials put them, and those tagged 2 moved as one body. The undoped stacks' and crystalline oxides' values were calculated beforehand in the DFT code, with the same PAW files. A threshold shift is the vacuum step of a blank, which is the same stack with a layer of HfO₂, less this stack's.", "check_against_measurements": "This method missed its check: for six elements, differences between mean shifts were 0.32 V off, where 0.25 was allowed and predicting no change gives 0.44. That supports a large change's direction, and not its size. The other quantities are unchecked. Measured with Sr alone, in other stacks: the most negative of five caps of unknown dose (Kirsch et al., Applied Physics Letters, 2008), whose shifts were 0.25 to 0.6 V in size (Sivasubramani et al., VLSI Symposium 2007).", "limits": "There is no silicon channel, gate metal or fixed charge, and the layer was put at the interface by hand. The potentials have no explicit long-range electrostatics. PET-MAD's energies favour large dipoles more than r²SCAN's do, so it probably exaggerates differences between layers. The slab's free faces can set its gap. The melt's height is fixed by an assumed volume for each oxide, which the added thickness mostly repeats.", "note": "This is one small glass. Its step scatters from glass to glass by 0.6 to 1.2 V, depending on the layer, so only the mean of many is a prediction. A state's shares are as the DFT code divides it among the atoms, and another division would give other shares.", "zero_of_the_shifts": "The blank only adds HfO₂ to HfO₂, which should shift nothing, yet its vacuum step lies 0.26 ± 0.05 V from that of the stack with no layer, for an unknown cause. So the zero of these shifts is unsure by about that much, and those from the blank were mostly more negative than the measured ones.", "threshold_shift_of_all_cells_V": {"mean": -0.717, "standard_error": 0.08, "cells": 128, "mean_from_the_stack_with_no_layer": -0.452}, "r2SCAN": {"vacuum_step_hafnia_less_silica_eV": -0.494, "slab_gap_eV": 3.83, "highest_filled_state_shares": {"O": 0.95, "Si": 0.0, "Hf": 0.03, "Mg": 0.02, "Sr": 0.0}, "lowest_empty_state_shares": {"O": 0.59, "Si": 0.18, "Hf": 0.04, "Mg": 0.1, "Sr": 0.09}, "threshold_shift_V": -0.39, "largest_force_left_eV_per_angstrom": 0.243, "dopants": {"Mg": {"effective_coordination_number": 3.59, "oxygen_bond_angstrom": 1.963, "share_of_its_oxygens_on_Si": 0.15, "share_of_its_oxygens_on_Hf": 0.77}, "Sr": {"effective_coordination_number": 4.97, "oxygen_bond_angstrom": 2.506, "share_of_its_oxygens_on_Si": 0.39, "share_of_its_oxygens_on_Hf": 0.61}}, "Si_O_Si_bridges": 46, "oxygens_on_one_Si": 4, "O_O_bonds": 0}, "structure_from_the_learned_potentials": {"cell_angstrom": [10.5, 10.5, 29.0], "elements": "O Si O O O O Si O O O Si O O Si O O Si Si Si O O Si O O O Si Si O Si O O O Si O O Si Si O O Si O Si O Si O O O O Si Si O O Si O O Si O O Si O O O O O O O Si O O O Si O O O Hf O O O O O Hf O O Hf O O Hf O O O Hf O O O Hf O O O Hf O Hf O O O O O O O O O O O Hf O O Hf Hf Hf O O Hf O O Hf Hf Hf Hf Hf Hf Hf O O O Hf Hf Hf O O O O O O Hf O O Mg Sr O Mg O O O Mg Sr O O O Sr Mg Sr", "tags": "0100100010110011011101001011001101001001100010000001001000010111011011111122122211121122122121122121112221121222221121222221212221111111211112121111111111111111", "positions_angstrom": [[7.891, 5.193, 6.608], [9.249, 1.563, 10.958], [6.822, 0.282, 8.338], [1.609, 0.13, 8.288], [1.937, 0.712, 10.482], [0.536, 1.276, 6.166], [8.693, 3.921, 7.272], [8.406, 7.182, 8.309], [3.377, 9.824, 12.074], [0.491, 7.145, 8.201], [9.328, 4.604, 10.357], [7.843, 1.899, 10.166], [2.058, 3.404, 5.658], [9.74, 7.282, 9.248], [9.637, 6.234, 10.436], [8.59, 8.315, 12.232], [4.563, 2.6, 8.546], [2.187, 9.617, 10.945], [1.572, 4.801, 11.419], [6.476, 6.889, 12.079], [5.439, 8.671, 8.041], [9.762, 9.174, 11.398], [3.94, 5.146, 5.519], [1.858, 6.798, 5.928], [2.248, 5.693, 10.194], [4.308, 0.776, 6.218], [5.032, 6.044, 11.809], [0.828, 9.197, 11.856], [6.03, 9.64, 9.191], [7.02, 7.79, 6.135], [6.02, 9.639, 12.44], [4.745, 1.654, 12.228], [7.302, 1.797, 8.604], [9.841, 8.747, 9.859], [4.41, 7.724, 5.773], [0.564, 7.515, 6.605], [6.958, 8.414, 11.78], [9.622, 7.086, 5.977], [4.414, 2.258, 5.469], [4.126, 3.102, 11.535], [9.033, 0.06, 11.462], [1.221, 1.483, 9.09], [6.127, 2.892, 8.644], [3.434, 6.524, 6.255], [4.634, 6.584, 10.301], [3.928, 3.719, 7.592], [5.436, 10.142, 5.86], [4.317, 1.161, 7.809], [8.194, 6.815, 6.729], [3.628, 3.622, 6.003], [8.135, 2.38, 7.32], [0.334, 4.01, 10.622], [0.884, 2.815, 6.587], [3.536, 6.479, 7.865], [10.224, 1.618, 9.655], [1.424, 10.497, 6.666], [8.848, 4.271, 8.833], [2.868, 0.084, 5.93], [5.616, 8.594, 6.424], [8.263, 4.408, 11.539], [0.703, 9.109, 6.348], [6.953, 8.765, 10.197], [2.64, 3.597, 11.958], [5.002, 10.447, 10.151], [10.112, 3.799, 6.499], [3.908, 2.685, 9.99], [3.217, 6.808, 9.505], [1.507, 2.741, 8.103], [5.223, 4.319, 11.756], [4.063, 6.387, 12.981], [4.798, 0.036, 11.756], [2.636, 8.358, 9.94], [6.575, 6.655, 19.789], [10.475, 3.519, 19.043], [10.1, 0.732, 22.002], [8.352, 10.116, 21.715], [9.867, 0.952, 19.54], [6.6, 9.794, 23.526], [8.351, 7.392, 21.522], [8.348, 2.142, 21.515], [9.626, 10.235, 17.551], [7.794, 0.815, 17.615], [9.342, 5.559, 15.388], [4.849, 8.646, 23.104], [10.161, 6.055, 19.976], [6.738, 0.798, 19.963], [1.349, 8.648, 23.107], [1.348, 4.869, 21.717], [4.978, 9.793, 18.694], [4.849, 10.117, 21.712], [8.349, 3.393, 23.101], [2.465, 3.424, 18.752], [8.35, 4.867, 21.715], [10.308, 8.62, 18.984], [8.602, 7.359, 19.383], [3.1, 2.101, 23.471], [3.104, 7.352, 23.48], [2.499, 8.689, 16.314], [6.599, 5.981, 22.006], [4.135, 1.692, 17.546], [8.089, 2.165, 19.123], [5.136, 7.424, 17.582], [4.847, 4.869, 21.716], [6.596, 7.353, 23.474], [6.598, 2.101, 23.469], [3.163, 6.101, 19.844], [6.959, 7.891, 15.592], [4.846, 7.393, 21.52], [1.367, 0.472, 17.764], [4.847, 2.142, 21.515], [10.096, 2.1, 23.474], [1.349, 10.118, 21.714], [3.099, 0.732, 22.0], [1.346, 7.395, 21.525], [2.748, 8.615, 18.837], [1.157, 7.935, 17.666], [8.351, 8.645, 23.106], [2.99, 3.245, 16.63], [3.098, 9.794, 23.527], [1.346, 2.145, 21.517], [4.848, 3.393, 23.101], [10.101, 9.792, 23.53], [10.097, 7.35, 23.483], [1.382, 5.046, 19.444], [10.099, 5.983, 22.009], [9.926, 4.566, 16.963], [1.348, 3.396, 23.103], [6.601, 0.73, 21.999], [3.098, 5.984, 22.008], [4.473, 7.732, 19.436], [7.988, 8.817, 18.065], [3.053, 0.951, 19.907], [8.376, 3.329, 17.303], [6.274, 9.029, 17.001], [3.322, 10.155, 17.43], [4.983, 1.553, 19.383], [6.598, 4.542, 23.529], [8.648, 6.119, 17.825], [6.257, 3.104, 19.075], [0.99, 3.506, 16.19], [4.93, 10.156, 15.977], [10.098, 4.541, 23.531], [1.256, 1.818, 19.284], [3.097, 4.542, 23.531], [4.145, 4.75, 16.386], [8.7, 7.288, 16.19], [6.285, 5.091, 17.713], [0.998, 5.56, 12.666], [5.05, 1.401, 14.917], [3.197, 2.052, 15.052], [9.741, 0.854, 15.886], [1.08, 5.917, 17.657], [8.069, 1.871, 15.937], [9.304, 6.053, 13.096], [10.188, 8.576, 16.417], [6.825, 2.212, 14.463], [9.43, 2.275, 12.381], [0.817, 1.854, 14.3], [7.55, 2.948, 12.754], [4.01, 6.94, 15.216]]}, "structure_after_r2SCAN": {"cell_angstrom": [10.5, 10.5, 29.0], "elements": "O Si O O O O Si O O O Si O O Si O O Si Si Si O O Si O O O Si Si O Si O O O Si O O Si Si O O Si O Si O Si O O O O Si Si O O Si O O Si O O Si O O O O O O O Si O O O Si O O O Hf O O O O O Hf O O Hf O O Hf O O O Hf O O O Hf O O O Hf O Hf O O O O O O O O O O O Hf O O Hf Hf Hf O O Hf O O Hf Hf Hf Hf Hf Hf Hf O O O Hf Hf Hf O O O O O O Hf O O Mg Sr O Mg O O O Mg Sr O O O Sr Mg Sr", "tags": "0100100010110011011101001011001101001001100010000001001000010111011011111122122211121122122121122121112221121222221121222221212221111111211112121111111111111111", "positions_angstrom": [[7.891, 5.193, 6.608], [9.279, 1.591, 10.908], [6.822, 0.282, 8.338], [1.609, 0.13, 8.288], [1.936, 0.746, 10.48], [0.536, 1.276, 6.166], [8.693, 3.921, 7.272], [8.406, 7.182, 8.309], [3.403, 9.885, 12.073], [0.491, 7.145, 8.201], [9.384, 4.637, 10.302], [7.825, 1.862, 10.17], [2.058, 3.404, 5.658], [9.74, 7.282, 9.248], [9.74, 6.258, 10.442], [8.596, 8.384, 12.194], [4.563, 2.6, 8.546], [2.224, 9.649, 10.931], [1.547, 4.805, 11.325], [6.46, 6.959, 12.122], [5.439, 8.671, 8.041], [9.803, 9.205, 11.371], [3.94, 5.146, 5.519], [1.858, 6.798, 5.928], [2.258, 5.813, 10.243], [4.308, 0.776, 6.218], [5.0, 6.136, 11.786], [0.879, 9.124, 11.77], [6.03, 9.64, 9.191], [7.02, 7.79, 6.135], [6.027, 9.695, 12.44], [4.797, 1.739, 12.196], [7.302, 1.797, 8.604], [9.781, 8.774, 9.827], [4.41, 7.724, 5.773], [0.564, 7.515, 6.605], [6.964, 8.475, 11.794], [9.622, 7.086, 5.977], [4.414, 2.258, 5.469], [4.141, 3.167, 11.523], [9.187, 0.133, 11.541], [1.221, 1.483, 9.09], [6.127, 2.892, 8.644], [3.434, 6.524, 6.255], [4.69, 6.623, 10.239], [3.928, 3.719, 7.592], [5.436, 10.142, 5.86], [4.317, 1.161, 7.809], [8.194, 6.815, 6.729], [3.628, 3.622, 6.003], [8.135, 2.38, 7.32], [0.401, 4.028, 10.409], [0.884, 2.815, 6.587], [3.536, 6.479, 7.865], [10.196, 1.59, 9.568], [1.424, 10.497, 6.666], [8.848, 4.271, 8.833], [2.868, 0.084, 5.93], [5.616, 8.594, 6.424], [8.207, 4.555, 11.362], [0.703, 9.109, 6.348], [6.949, 8.778, 10.203], [2.626, 3.633, 11.86], [5.017, 10.476, 10.152], [10.112, 3.799, 6.499], [3.924, 2.71, 9.988], [3.257, 6.868, 9.494], [1.507, 2.741, 8.103], [5.188, 4.418, 11.737], [3.967, 6.587, 12.858], [4.822, 0.114, 11.759], [2.716, 8.429, 9.896], [6.889, 7.9, 19.355], [10.83, 4.731, 18.653], [10.433, 2.001, 21.582], [8.686, 11.385, 21.295], [10.213, 2.184, 19.168], [6.934, 11.063, 23.107], [8.684, 8.661, 21.103], [8.681, 3.412, 21.096], [9.91, 11.409, 17.198], [8.153, 2.025, 17.341], [9.807, 6.753, 15.069], [5.183, 9.916, 22.684], [10.517, 7.284, 19.55], [7.042, 2.039, 19.556], [1.682, 9.917, 22.688], [1.682, 6.139, 21.298], [5.339, 10.857, 18.266], [5.182, 11.386, 21.292], [8.682, 4.662, 22.682], [2.842, 4.596, 18.343], [8.684, 6.136, 21.296], [10.582, 9.851, 18.611], [8.926, 8.564, 18.958], [3.434, 3.37, 23.051], [3.438, 8.621, 23.06], [2.787, 9.818, 15.952], [6.933, 7.25, 21.586], [4.568, 2.806, 17.044], [8.436, 3.398, 18.758], [5.334, 8.463, 17.161], [5.181, 6.138, 21.296], [6.93, 8.622, 23.055], [6.932, 3.37, 23.049], [3.487, 7.302, 19.445], [7.199, 8.745, 15.203], [5.179, 8.663, 21.1], [1.717, 1.672, 17.354], [5.181, 3.412, 21.096], [10.429, 3.369, 23.054], [1.682, 11.387, 21.295], [3.432, 2.001, 21.58], [1.68, 8.665, 21.105], [3.041, 9.804, 18.468], [1.45, 9.107, 17.314], [8.684, 9.915, 22.686], [3.322, 4.386, 16.224], [3.432, 11.063, 23.108], [1.679, 3.414, 21.098], [5.181, 4.662, 22.681], [10.434, 11.062, 23.111], [10.43, 8.62, 23.064], [1.744, 6.23, 19.061], [10.432, 7.252, 21.589], [10.296, 5.732, 16.645], [1.681, 4.665, 22.684], [6.935, 1.999, 21.58], [3.432, 7.253, 21.588], [4.809, 8.914, 19.037], [8.272, 9.964, 17.547], [3.41, 2.158, 19.465], [8.7, 4.525, 16.902], [6.517, 9.973, 16.549], [3.624, 11.262, 17.073], [5.33, 2.81, 18.949], [6.932, 5.811, 23.109], [8.985, 7.299, 17.443], [6.589, 4.348, 18.667], [1.319, 4.631, 15.878], [5.182, 11.105, 15.566], [10.432, 5.81, 23.112], [1.603, 3.007, 18.872], [3.431, 5.811, 23.111], [4.497, 5.864, 15.971], [9.065, 8.441, 15.75], [6.635, 6.293, 17.251], [0.803, 5.259, 12.644], [5.264, 2.423, 14.843], [3.478, 3.154, 14.672], [10.0, 1.985, 15.534], [1.446, 7.095, 17.276], [8.348, 2.985, 15.654], [9.124, 6.122, 12.992], [10.516, 9.749, 16.054], [7.003, 3.09, 14.279], [9.454, 2.492, 12.191], [1.096, 2.946, 14.032], [7.553, 3.126, 12.449], [4.225, 7.986, 14.791]]}, "run_times": ["melt and quench of 2 cells with the learned potential PET-MAD, 64 runs (160 atoms): 1,977 to 6,755 s each on 4 vCPUs (AMD EPYC, Intel Xeon).", "r²SCAN relaxation, 128 runs (160 atoms): 87 to 1,146 s each on 16 vCPUs (AMD EPYC, Intel Xeon).", "HSE06 single point, 4 runs (160 atoms): 406 to 487 s each on 16 vCPUs (AMD EPYC)."]}